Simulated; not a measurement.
{"formula": "Rb2Y2US6", "space_group": "C2/m", "property": "band gap", "method": {"name": "HSE06, without phonons or spin–orbit coupling", "program": "dft", "known_error": "We have no test on such magnets, and in our tests on four magnetic dioxides of actinides HSE06 missed the measured gap by 0.3 eV on average."}, "notes": ["Whether the gap is direct is judged in the zone of the magnetic cell, which is twice as large as the crystal's primitive cell and folds its bands.", "Spin–orbit coupling, which is left out, splits a partly filled f shell, and may change this gap markedly.", "The remaining notes are on the crystal's structure and ground state.", "A partly filled 5f shell has several states in r²SCAN, and a calculation can end in one that is up to 0.1 eV per atom above the lowest, with another gap and another ranking of the magnetic orders.", "The ground state's moments on uranium are the spins alone, without the orbital moments that spin–orbit coupling brings. The real moments on uranium, and their order, may be quite different, or they may vanish.", "r²SCAN puts the filled 5f levels of uranium too high and the empty ones too low, so the real gap may be much wider than r²SCAN's.", "r²SCAN+rVV10 can choose the wrong magnetic order, or give one to a crystal that really has none."], "caution": "The crystal's structure or ground state is in some doubt; see the notes after the results.", "structure": {"cell": {"a": 6.949, "b": 12.067, "c": 8.085, "beta": 106.91}, "sites": [["Rb", "4g", 0, 0.1683, 0], ["Y", "4h", 0, 0.3335, 0.5], ["U", "2c", 0, 0, 0.5], ["S", "4i", 0.265, 0, 0.3114], ["S", "8j", 0.228, 0.166, 0.689]], "relaxed_in": "r²SCAN+rVV10", "starting_structure": "a calculated one from the Alexandria database"}, "values": {"band_gap_eV": 2.85, "gap_type": "direct", "least_direct_gap_eV": 2.85, "band_gap_with_spin_orbit_eV": null}, "ground_state": {"method": "r²SCAN+rVV10", "program": "dft", "energy_above_hull_meV_per_atom": 7, "band_gap_eV": 0.97, "band_gap_with_spin_orbit_eV": 0.85, "magnetic_order": "antiferromagnetic"}, "notes_on_the_results": {"notes": ["HSE06 with spin–orbit coupling isn't set up here for magnets. The change that the coupling makes in r²SCAN+rVV10 would leave a gap of 2.72 eV, but what it does to this partly filled shell there needn't hold in HSE06.", "The remaining notes are on the crystal's structure and ground state.", "In its magnetic order, a distortion strains the crystal by up to 0.3%, which is averaged out in the structure that is given."]}, "run_times": {"this_property": ["HSE06 single point with band energies, 2 runs (22 atoms, 18 k-points, bands at 6 k-points, spin-polarised): 23 to 56 min each on 32 vCPUs (Intel Xeon).", "PBEsol+U single point, with its SCF unconverged (22 atoms, 6 k-points, spin-polarised): 2.2 min on 4 vCPUs (Intel Xeon).", "PBEsol+U single point, 2 runs (22 atoms, 6 k-points, spin-polarised): 38 s to 9.1 min each on 4 vCPUs (Intel Xeon).", "PBEsol+U search for the lowest filling of the orbitals (22 atoms, 6 k-points, spin-polarised, light settings): 9.4 min on 4 vCPUs (Intel Xeon).", "Together these used 43 vCPU-hours."]}}